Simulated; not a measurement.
{"formula": "AgMgO2", "space_group": "Cmmm", "property": "relaxed structure and formation energy", "method": {"name": "r²SCAN", "program": "dft", "known_error": "On oxides and halides in our tests, it missed measured formation enthalpies by 0.07 eV per atom and volumes by 1% on average. Its competing phases and elements may have used any of our builds. Put on one zero, their energies agreed within 0.13 meV per atom in nine of ten, but about one magnetic run in fifty ended in another state."}, "notes": ["A learned potential took the relaxation's first steps, and DFT finished it. No distortion of lower symmetry was looked for, except any that an order of spins or orbitals brings, so the crystal may be unstable against one.", "The hull is built from a list of measured and predicted phases of these elements, in the same method. Most of those were relaxed by a learned potential and then loosely by DFT, which in a few left the potential's cell as it was.", "In our tests the cohesive energies of 22 transition metals missed by 0.4 eV per atom on average, and a compound carries its elements' errors in proportion.", "A label such as Ag1 counts that element's sites, in the structure's order.", "The formation energy is relative to fcc Ag, hcp Mg and O₂ molecules."], "caution": "Some of these results are doubtful; see the notes after them.", "structure": {"cell": {"a": 5.563, "b": 11.341, "c": 2.995}, "sites": [["Ag", "2a", 0, 0, 0], ["Ag", "2b", 0.5, 0, 0], ["Mg", "4f", 0.25, 0.25, 0.5], ["O", "4i", 0, 0.1879, 0], ["O", "4j", 0, 0.383, 0.5]], "relaxed_in": "r²SCAN", "before_relaxation": {"source": "a calculated one from the Alexandria database", "space_group": "Cmmm", "cell": {"a": 5.665, "b": 11.441, "c": 3.052}, "sites": [["Ag", "2a", 0, 0, 0], ["Ag", "2b", 0.5, 0, 0], ["Mg", "4f", 0.25, 0.25, 0.5], ["O", "4i", 0, 0.1881, 0], ["O", "4j", 0, 0.3814, 0.5]]}}, "values": {"formation_energy_eV_per_atom": -1.49, "energy_above_hull_meV_per_atom": 75, "cohesive_energy_eV_per_atom": 4.06, "band_gap_eV": 0.0, "states_at_fermi_level_per_eV_per_atom": 0.12, "unenhanced_sommerfeld_coefficient_mJ_per_K2_per_mol_of_atoms": 0.28, "density_g_per_cm3": 5.77, "volume_Å3_per_atom": 11.81, "magnetic_order": "none", "dimensions_of_bonding": 3, "is_polar": false, "nearest_neighbours_Å": {"Ag–O": 2.0, "Mg–O": 2.05}, "neighbours": {"Ag1": "2 O at 2.13 Å (180° apart) and 4 Ag (2 at 2.78 and 2 at 2.99 Å)", "Ag2": "4 O at 2.00 Å and 2 Ag at 2.78 Å [AgO₄ square, angles 83 to 97°]", "Mg": "6 O (2 at 2.05 and 4 at 2.16 Å) [MgO₆ octahedron, angles 79 to 101°]", "O1": "1 Ag at 2.13 Å and 4 Mg at 2.16 Å", "O2": "2 Ag at 2.00 Å and 2 Mg at 2.05 Å"}, "shortest_distances_of_other_pairs_Å": {"Mg–Mg": 2.78, "Ag–Mg": 3.49}, "lowest_mixture_of_other_formulas": [{"formula": "AgO", "space_group": "P2_1/c", "share_of_atoms": 0.5, "formation_energy_eV_per_atom": -0.156, "structure_is_from": "the Materials Project"}, {"formula": "MgO", "space_group": "Fm-3m", "share_of_atoms": 0.5, "formation_energy_eV_per_atom": -2.973, "structure_is_from": "the Materials Project"}], "energy_above_that_mixture_meV_per_atom": 75}, "notes_on_the_results": {"notes": ["The states at the Fermi level are averaged over about 0.1 eV. Its bands overlap so little that this average may be what gives it most of them, so they and the Sommerfeld coefficient are only rough.", "Through its 2 O, Ag1 shares corners with 8 Mg. Through its 4 O, Ag2 shares edges with 2 Ag, and corners with 8 Mg. Through its 6 O, Mg shares faces with 2 Mg, edges with 2 Mg, and corners with 8 Ag and 4 Mg (Mg–O–Mg 142°).", "Another structure of this formula, one built by analogy with a form of SrAgO₂, in space group Cmme, lies 65 meV per atom above the crystal.", "No lower state came from starting with parallel or opposed spins.", "It has no gap, as the valence and conduction bands overlap, by at least 0.06 eV.", "Its bands, in r²SCAN, touch or overlap only slightly, and that functional can close a real gap."]}, "run_times": {"relaxation_and_ground_state": ["The learned potential PET-MAD, first guess at the structure, which DFT may not use (8 atoms): 11 s on 4 vCPUs (AMD EPYC).", "r²SCAN single point, 10 runs: from 7 s (8 atoms, 120 k-points, spin-polarised) to 18 s (8 atoms, 1,120 k-points) on 4 vCPUs (AMD EPYC), summing to 2.1 min.", "r²SCAN relaxation (8 atoms, 192 k-points, 6 steps): 13 s on 4 vCPUs (AMD EPYC).", "r²SCAN relaxation (8 atoms, 480 k-points, 3 steps): 6 s on 16 vCPUs (AMD EPYC).", "r²SCAN single point with band energies, 2 runs (8 atoms, 448 k-points): 8 s (bands at 372 k-points) and 14 s (bands at 1,192 k-points) on 16 vCPUs (AMD EPYC).", "r²SCAN single point with band energies (8 atoms, 448 k-points, bands at 46 k-points): 10 s on 4 vCPUs (AMD EPYC).", "Together these used 18 vCPU-minutes."]}}